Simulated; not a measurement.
{"material": "amorphous B₀.₇Hf₀.₃O₁N₀.₄₃ on monolayer MoS₂", "family": "amorphous insulators on monolayer channels", "design": {"channel": "MoS2", "host": "B", "guest": "Hf", "share": 0.3, "nitrogen": 0.3}, "what": "one periodic stack of amorphous B₀.₇Hf₀.₃O₁N₀.₄₃ and monolayer MoS₂, with two interfaces", "formula": "Hf17Mo12B39H8N25O59S24", "method": "A stack is periodic, with one perfect trigonal prismatic sheet of 12 formula units between the two faces of a film of the insulator. The film was melted and quenched alone by the learned potential PET-MAD, with every mass set to 25 u, and four hydrogens on each face, which extra anions balance (two H₂O in an oxide). Restraints kept it within 21 Å, the anions apart, and each hydrogen on an anion near its face. That potential, with D3's dispersion, laid the sheet on the film and set the stack's height. Then r²SCAN+rVV10 relaxed its atoms for up to about eight steps at Γ, and r²SCAN at one other k-point lined up the sheet and the film's middle by the potentials at their atoms. The insulator's edges are medians over 6 cells of the glass alone, which PET-MAD quenched and r²SCAN relaxed. They are from PBE0 with 1/ε∞ of exact exchange, in one snapshot of PET-MAD's zero-point and 300 K vibrations. The sheet is cut from the 2H crystal, as r²SCAN+rVV10 relaxes that. Its edges are the free sheet's in HSE06, each moved as spin–orbit coupling moves r²SCAN's. The code is our DFT code, but for the crystal, the spin–orbit shifts and the glass's ε∞, which are VASP's.", "check_against_measurements": {"summary": "This method failed its check, against 20 barriers for holes by photoemission on MoS₂ and WS₂ of one or more layers. A change of insulator was 1.31 eV off (root mean square), where 0.5 was allowed and predicting no change gives 1.28. The values were 1.0 eV off, and the worst, one each of TiO₂ and ZnO, 2.5 eV. Three changes of channel on silica were 0.95 eV off, against 0.57. Six conduction edges by internal photoemission were from 0.4 eV too low to 1.4 eV too high. These figures are from before hydrogen was tethered to the anions in the melt. The channel's gap, which the barrier for electrons subtracts, is unchecked, as are the density, the permittivity and the bonds.", "properties": {}}, "caveats": ["The barriers rest on the dipoles of the film's faces, which the potential and the assumed amount of hydrogen set, and the standard errors leave that out. The potential feels no long-range field, and nothing keeps a film unpolarised. So a stack's barriers are for the film's middle, between faces whose own can differ by 2 eV. An insulator that is grown on a sheet may meet it quite differently, and its screening of the sheet's gap isn't included.", "A stack has a gap if r²SCAN gives it over 0.3 eV at its one k-point. The others are averaged in, and the mean is unsound if they are the majority.", "By our own rule, a cell is partly crystallised if its cations' strongest Bragg peak is over half a perfect crystal's. Glassy ones have 0.15 to 0.4 of it, and some lie between.", "The hybrid's gaps of these glasses can miss those of real films by about 2 eV either way. Silica's is 9.9 eV against a measured 8.9 (Afanas'ev and Stesmans, 2000).", "The quick quench leaves defects in some films, such as molecules of water, or silicon with under four anions."], "this_stack": {"electron_barrier_ev": 1.834, "hole_barrier_ev": 2.503, "r2scan_gap_at_one_k_point_ev": 2.11}, "mean_of_all_stacks": {"electron_barrier_ev": 2.677, "hole_barrier_ev": 1.661, "percent_with_a_gap": 100.0}, "partly_crystallised": false, "strongest_bragg_peak_of_the_cations": 0.151, "closest_pair_across_without_hydrogen": {"atoms": "S–O", "angstrom": 3.11}, "hydrogens_on_no_anion": 0, "oxygens_with_two_or_more_hydrogens": 0, "quench_ps": 15.3, "structure_from_learned_potential": {"lattice_angstrom": [[11.0, 0.0, 0.0], [-5.5, 9.526, 0.0], [0.0, 0.0, 26.224]], "sites_fractional": [["Mo", 0.1652, 0.6675, 0.0584], ["S", 0.8336, 0.3349, 0.9999], ["S", 0.8323, 0.3343, 0.118], ["Mo", 0.3313, 0.9999, 0.0578], ["S", 0.9988, 0.6667, 0.999], ["S", 0.9992, 0.6683, 0.1177], ["Mo", 0.1656, 0.1662, 0.0587], ["S", 0.8336, 0.8349, 0.9982], ["S", 0.8325, 0.8335, 0.1171], ["Mo", 0.3331, 0.5009, 0.0582], ["S", 0.999, 0.166, 0.0001], ["S", 0.9992, 0.1662, 0.118], ["Mo", 0.4995, 0.834, 0.0576], ["S", 0.1656, 0.5009, 0.9997], ["S", 0.1663, 0.5015, 0.1175], ["Mo", 0.4992, 0.3339, 0.0581], ["S", 0.1653, 0.0008, 0.9987], ["S", 0.1653, 0.9995, 0.1175], ["Mo", 0.6672, 0.668, 0.0574], ["S", 0.3315, 0.3331, 0.999], ["S", 0.3329, 0.3342, 0.1177], ["Mo", 0.8329, 0.9998, 0.0584], ["S", 0.4995, 0.667, 0.9981], ["S", 0.502, 0.6691, 0.1164], ["Mo", 0.6661, 0.1674, 0.0583], ["S", 0.3314, 0.8333, 0.9986], ["S", 0.3328, 0.8344, 0.1171], ["Mo", 0.8329, 0.5012, 0.0586], ["S", 0.4993, 0.1672, 0.9987], ["S", 0.4977, 0.1662, 0.1169], ["Mo", 0.9991, 0.8338, 0.0579], ["S", 0.6667, 0.5002, 0.9988], ["S", 0.6658, 0.5018, 0.1173], ["Mo", 0.9992, 0.3333, 0.0589], ["S", 0.6673, 0.0016, 0.9987], ["S", 0.6658, 0.0001, 0.1174], ["O", 0.2939, 0.666, 0.5545], ["N", 0.1961, 0.7229, 0.4065], ["O", 0.3635, 0.5757, 0.2176], ["N", 0.6724, 0.5471, 0.8576], ["O", 0.2279, 0.105, 0.7083], ["O", 0.8367, 0.4436, 0.7285], ["N", 0.8282, 0.7635, 0.2521], ["N", 0.9785, 0.0649, 0.7616], ["Hf", 0.3506, 0.4679, 0.795], ["O", 0.7825, 0.4658, 0.62], ["O", 0.5236, 0.2813, 0.3438], ["B", 0.1816, 0.2933, 0.8764], ["N", 0.9568, 0.0653, 0.4358], ["O", 0.5951, 0.9468, 0.6293], ["B", 0.1958, 0.4582, 0.4767], ["O", 0.0524, 0.8616, 0.7582], ["Hf", 0.3872, 0.3689, 0.4587], ["N", 0.5986, 0.5517, 0.4681], ["B", 0.746, 0.7, 0.6801], ["B", 0.7627, 0.5051, 0.8342], ["O", 0.3359, 0.5193, 0.4994], ["B", 0.2882, 0.4521, 0.6758], ["B", 0.7852, 0.2854, 0.8398], ["B", 0.2022, 0.6305, 0.6775], ["N", 0.4652, 0.9423, 0.4507], ["O", 0.4577, 0.0388, 0.2779], ["B", 0.0429, 0.2124, 0.7497], ["O", 0.1101, 0.7628, 0.4817], ["O", 0.588, 0.7296, 0.4141], ["O", 0.8436, 0.2944, 0.8861], ["O", 0.3402, 0.155, 0.2469], ["N", 0.1562, 0.3251, 0.4547], ["B", 0.3839, 0.0139, 0.7755], ["B", 0.0514, 0.1839, 0.4713], ["B", 0.9248, 0.2269, 0.8873], ["B", 0.155, 0.5929, 0.5379], ["B", 0.6943, 0.6749, 0.2522], ["N", 0.9481, 0.8602, 0.4772], ["B", 0.0464, 0.4229, 0.5909], ["O", 0.6873, 0.0432, 0.7155], ["N", 0.1781, 0.4878, 0.6791], ["B", 0.4405, 0.1839, 0.3773], ["O", 0.705, 0.2343, 0.6585], ["B", 0.5974, 0.6717, 0.5909], ["B", 0.4374, 0.9849, 0.3253], ["O", 0.2604, 0.3278, 0.6524], ["O", 0.1634, 0.3182, 0.7673], ["O", 0.3087, 0.4097, 0.8664], ["O", 0.7155, 0.3597, 0.8273], ["Hf", 0.1367, 0.2038, 0.5885], ["O", 0.7715, 0.0393, 0.3762], ["N", 0.8852, 0.7309, 0.6787], ["O", 0.5893, 0.8856, 0.8106], ["O", 0.4826, 0.1125, 0.7414], ["O", 0.3605, 0.8806, 0.7617], ["Hf", 0.8045, 0.1108, 0.651], ["N", 0.4141, 0.5147, 0.7048], ["N", 0.0274, 0.1333, 0.5235], ["B", 0.5508, 0.615, 0.6907], ["B", 0.1379, 0.6643, 0.4555], ["O", 0.4546, 0.5964, 0.5801], ["Hf", 0.2816, 0.9518, 0.4397], ["B", 0.5549, 0.9591, 0.491], ["B", 0.3024, 0.1279, 0.5404], ["O", 0.7813, 0.8075, 0.839], ["O", 0.4379, 0.3523, 0.7758], ["B", 0.4114, 0.5179, 0.2528], ["B", 0.621, 0.6257, 0.4163], ["B", 0.9999, 0.783, 0.5036], ["B", 0.9347, 0.8468, 0.2824], ["O", 0.157, 0.1638, 0.8632], ["O", 0.5424, 0.6511, 0.8273], ["N", 0.6904, 0.7346, 0.5459], ["N", 0.3279, 0.4074, 0.2876], ["O", 0.9609, 0.3354, 0.6331], ["B", 0.6485, 0.6419, 0.5072], ["O", 0.6751, 0.594, 0.3757], ["B", 0.6248, 0.9795, 0.5787], ["O", 0.9759, 0.2532, 0.7098], ["O", 0.377, 0.0076, 0.641], ["B", 0.6914, 0.3548, 0.6476], ["N", 0.6338, 0.6756, 0.6434], ["B", 0.01, 0.9584, 0.4357], ["O", 0.0252, 0.8657, 0.8641], ["N", 0.1183, 0.9729, 0.4032], ["B", 0.9104, 0.1065, 0.3872], ["B", 0.4617, 0.1506, 0.2532], ["B", 0.1972, 0.6328, 0.3733], ["O", 0.7692, 0.0469, 0.5725], ["O", 0.1422, 0.665, 0.7747], ["N", 0.046, 0.5435, 0.5752], ["O", 0.959, 0.7373, 0.5512], ["O", 0.2224, 0.1555, 0.3375], ["O", 0.3347, 0.7404, 0.6774], ["Hf", 0.0317, 0.9554, 0.6959], ["O", 0.1234, 0.8907, 0.6371], ["O", 0.4034, 0.1978, 0.4265], ["N", 0.3587, 0.6702, 0.7951], ["Hf", 0.4678, 0.9409, 0.6885], ["O", 0.2962, 0.029, 0.5105], ["O", 0.1887, 0.5352, 0.3459], ["B", 0.2547, 0.9912, 0.6247], ["B", 0.2808, 0.7319, 0.7792], ["O", 0.3894, 0.04, 0.3652], ["O", 0.9773, 0.0739, 0.6401], ["O", 0.8657, 0.0873, 0.8759], ["O", 0.6815, 0.9656, 0.4768], ["Hf", 0.9691, 0.6469, 0.7445], ["Hf", 0.1285, 0.019, 0.8146], ["Hf", 0.397, 0.2955, 0.7057], ["O", 0.5828, 0.2539, 0.2323], ["O", 0.3184, 0.0399, 0.8121], ["B", 0.3661, 0.5982, 0.5446], ["O", 0.2617, 0.1, 0.5928], ["N", 0.0708, 0.316, 0.8946], ["Hf", 0.207, 0.3541, 0.3496], ["O", 0.5287, 0.9575, 0.543], ["O", 0.4665, 0.8847, 0.3384], ["N", 0.5623, 0.5759, 0.2594], ["O", 0.8858, 0.6037, 0.8148], ["B", 0.6716, 0.6716, 0.8421], ["O", 0.0837, 0.6447, 0.6764], ["O", 0.5752, 0.3448, 0.6714], ["O", 0.1337, 0.3803, 0.5722], ["O", 0.0039, 0.208, 0.3571], ["O", 0.3182, 0.2563, 0.5295], ["B", 0.0411, 0.367, 0.6772], ["N", 0.7895, 0.1994, 0.7998], ["O", 0.664, 0.6679, 0.7253], ["Hf", 0.8402, 0.954, 0.5102], ["Hf", 0.5848, 0.9, 0.3988], ["N", 0.3899, 0.4358, 0.3889], ["N", 0.1327, 0.5491, 0.483], ["Hf", 0.521, 0.4578, 0.3298], ["Hf", 0.9592, 0.6522, 0.6168], ["Hf", 0.7934, 0.0166, 0.8077], ["N", 0.0372, 0.9278, 0.3114], ["B", 0.4989, 0.7481, 0.8113], ["B", 0.12, 0.0128, 0.3501], ["Hf", 0.7025, 0.2493, 0.7427], ["H", 0.2628, 0.5279, 0.216], ["H", 0.3538, 0.2367, 0.2284], ["H", 0.248, 0.1585, 0.3013], ["H", 0.66, 0.237, 0.2361], ["H", 0.5764, 0.467, 0.8673], ["H", 0.0073, 0.7727, 0.8546], ["H", 0.8747, 0.8251, 0.854], ["H", 0.1014, 0.4177, 0.901]]}, "structure_after_r2scan": {"lattice_angstrom": [[11.0, 0.0, 0.0], [-5.5, 9.526, 0.0], [0.0, 0.0, 26.224]], "sites_fractional": [["Mo", 0.2096, 0.6283, 0.0606], ["S", 0.8763, 0.2939, 0.0022], ["S", 0.876, 0.2946, 0.1205], ["Mo", 0.3759, 0.9613, 0.0601], ["S", 0.0428, 0.6274, 0.0008], ["S", 0.0428, 0.629, 0.1199], ["Mo", 0.2094, 0.1279, 0.0605], ["S", 0.8765, 0.7953, 0.0001], ["S", 0.8766, 0.7944, 0.1193], ["Mo", 0.377, 0.4621, 0.0607], ["S", 0.043, 0.128, 0.001], ["S", 0.0427, 0.1268, 0.1203], ["Mo", 0.5429, 0.7946, 0.0604], ["S", 0.21, 0.4615, 0.0016], ["S", 0.2095, 0.4612, 0.1201], ["Mo", 0.5432, 0.2948, 0.0605], ["S", 0.2097, 0.9621, 0.0005], ["S", 0.209, 0.9608, 0.1198], ["Mo", 0.7101, 0.6283, 0.0597], ["S", 0.3764, 0.2951, 0.001], ["S", 0.3766, 0.2951, 0.12], ["Mo", 0.8762, 0.9611, 0.0603], ["S", 0.5426, 0.628, 0.0005], ["S", 0.5451, 0.6289, 0.1196], ["Mo", 0.709, 0.1274, 0.0609], ["S", 0.3759, 0.7943, 0.0008], ["S", 0.3765, 0.7954, 0.1199], ["Mo", 0.8763, 0.4615, 0.0607], ["S", 0.5434, 0.1282, 0.0009], ["S", 0.5418, 0.1273, 0.12], ["Mo", 0.0429, 0.795, 0.0598], ["S", 0.71, 0.4606, 0.0006], ["S", 0.7096, 0.4622, 0.1199], ["Mo", 0.043, 0.2941, 0.061], ["S", 0.7094, 0.9616, 0.0009], ["S", 0.7095, 0.9603, 0.1201], ["O", 0.2894, 0.6817, 0.5537], ["N", 0.1842, 0.7331, 0.4064], ["O", 0.3774, 0.6115, 0.2195], ["N", 0.6577, 0.5519, 0.8564], ["O", 0.2187, 0.1111, 0.7044], ["O", 0.8207, 0.4533, 0.7274], ["N", 0.8252, 0.7939, 0.2467], ["N", 0.9665, 0.0702, 0.7588], ["Hf", 0.3353, 0.4707, 0.795], ["O", 0.7716, 0.4706, 0.6191], ["O", 0.5173, 0.2942, 0.3452], ["B", 0.1623, 0.296, 0.8762], ["N", 0.947, 0.0782, 0.4361], ["O", 0.5837, 0.955, 0.629], ["B", 0.1864, 0.4713, 0.4769], ["O", 0.0436, 0.8707, 0.7566], ["Hf", 0.3777, 0.3807, 0.4585], ["N", 0.5886, 0.5651, 0.4684], ["B", 0.7355, 0.7076, 0.6797], ["B", 0.7488, 0.5103, 0.8335], ["O", 0.327, 0.5309, 0.4991], ["B", 0.276, 0.4609, 0.6754], ["B", 0.7706, 0.2898, 0.8389], ["B", 0.1884, 0.6367, 0.6775], ["N", 0.455, 0.9561, 0.4497], ["O", 0.4575, 0.0585, 0.2786], ["B", 0.0304, 0.2175, 0.7478], ["O", 0.1011, 0.7758, 0.4815], ["O", 0.5774, 0.7409, 0.4132], ["O", 0.8236, 0.2925, 0.8856], ["O", 0.3294, 0.1609, 0.2451], ["N", 0.1446, 0.3387, 0.4549], ["B", 0.3693, 0.0168, 0.7753], ["B", 0.0402, 0.1983, 0.4714], ["B", 0.905, 0.2249, 0.8855], ["B", 0.15, 0.6093, 0.5378], ["B", 0.6936, 0.6971, 0.2509], ["N", 0.9418, 0.8759, 0.4784], ["B", 0.0428, 0.4355, 0.5903], ["O", 0.6802, 0.0438, 0.7161], ["N", 0.1656, 0.4953, 0.6795], ["B", 0.4315, 0.1952, 0.3778], ["O", 0.6971, 0.2409, 0.6593], ["B", 0.5872, 0.6831, 0.5909], ["B", 0.4301, 0.9997, 0.3254], ["O", 0.2463, 0.3353, 0.6522], ["O", 0.1519, 0.323, 0.7654], ["O", 0.2885, 0.4143, 0.8659], ["O", 0.7013, 0.3651, 0.8264], ["Hf", 0.129, 0.2157, 0.587], ["O", 0.7627, 0.0566, 0.3767], ["N", 0.8745, 0.7388, 0.6779], ["O", 0.5731, 0.8884, 0.8091], ["O", 0.4713, 0.1143, 0.7417], ["O", 0.3446, 0.8833, 0.7615], ["Hf", 0.7951, 0.1169, 0.6506], ["N", 0.4029, 0.5226, 0.7036], ["N", 0.013, 0.1487, 0.5238], ["B", 0.5399, 0.6223, 0.6905], ["B", 0.1273, 0.676, 0.4555], ["O", 0.4449, 0.6045, 0.5798], ["Hf", 0.2708, 0.9637, 0.4393], ["B", 0.5418, 0.9708, 0.4906], ["B", 0.2905, 0.1354, 0.5408], ["O", 0.7673, 0.8096, 0.8342], ["O", 0.4256, 0.3573, 0.7738], ["B", 0.4161, 0.5424, 0.2536], ["B", 0.6111, 0.6375, 0.4167], ["B", 0.9894, 0.7929, 0.5033], ["B", 0.9304, 0.8692, 0.2791], ["O", 0.1418, 0.1685, 0.8619], ["O", 0.5265, 0.6538, 0.8258], ["N", 0.6805, 0.7487, 0.5464], ["N", 0.3266, 0.4301, 0.2868], ["O", 0.9533, 0.3423, 0.6309], ["B", 0.6374, 0.6553, 0.5075], ["O", 0.6664, 0.6042, 0.3768], ["B", 0.6123, 0.9895, 0.5783], ["O", 0.9619, 0.2613, 0.7089], ["O", 0.3657, 0.0115, 0.6418], ["B", 0.6832, 0.3614, 0.6479], ["N", 0.6235, 0.686, 0.6434], ["B", 0.0016, 0.9718, 0.4359], ["O", 0.011, 0.8684, 0.8638], ["N", 0.1077, 0.9865, 0.4025], ["B", 0.9025, 0.1204, 0.3871], ["B", 0.4551, 0.1666, 0.2536], ["B", 0.1851, 0.643, 0.373], ["O", 0.7568, 0.0559, 0.572], ["O", 0.1266, 0.6689, 0.7747], ["N", 0.0428, 0.5568, 0.5757], ["O", 0.9415, 0.7363, 0.5494], ["O", 0.2137, 0.1691, 0.336], ["O", 0.3219, 0.7466, 0.677], ["Hf", 0.0208, 0.9626, 0.6941], ["O", 0.1121, 0.8966, 0.6346], ["O", 0.3947, 0.2084, 0.4271], ["N", 0.3429, 0.6725, 0.7936], ["Hf", 0.4568, 0.9446, 0.6887], ["O", 0.2839, 0.0367, 0.5108], ["O", 0.1747, 0.5444, 0.3458], ["B", 0.2449, 0.9986, 0.6248], ["B", 0.2652, 0.7354, 0.7785], ["O", 0.3767, 0.0515, 0.3646], ["O", 0.9663, 0.0812, 0.6386], ["O", 0.848, 0.0884, 0.8702], ["O", 0.6672, 0.9737, 0.4763], ["Hf", 0.956, 0.6557, 0.7443], ["Hf", 0.1125, 0.0214, 0.8147], ["Hf", 0.3852, 0.3031, 0.7037], ["O", 0.5741, 0.2776, 0.2343], ["O", 0.3034, 0.0447, 0.8112], ["B", 0.3573, 0.6091, 0.5443], ["O", 0.2563, 0.111, 0.5937], ["N", 0.05, 0.3133, 0.8959], ["Hf", 0.2004, 0.3674, 0.3475], ["O", 0.517, 0.9713, 0.5428], ["O", 0.4568, 0.898, 0.3389], ["N", 0.5657, 0.5908, 0.2606], ["O", 0.8723, 0.6095, 0.8143], ["B", 0.6568, 0.6751, 0.8396], ["O", 0.0704, 0.6514, 0.6763], ["O", 0.5652, 0.3495, 0.6713], ["O", 0.1328, 0.396, 0.5717], ["O", 0.9976, 0.2194, 0.3566], ["O", 0.3034, 0.2633, 0.5296], ["B", 0.0291, 0.3744, 0.6761], ["N", 0.7775, 0.2085, 0.7979], ["O", 0.6536, 0.6731, 0.7252], ["Hf", 0.8288, 0.9678, 0.5098], ["Hf", 0.5772, 0.9134, 0.3987], ["N", 0.3794, 0.4427, 0.3887], ["N", 0.1253, 0.5634, 0.4834], ["Hf", 0.516, 0.4708, 0.33], ["Hf", 0.9472, 0.6584, 0.6157], ["Hf", 0.7752, 0.0225, 0.8015], ["N", 0.031, 0.9401, 0.3106], ["B", 0.4833, 0.7507, 0.8095], ["B", 0.111, 0.0264, 0.3496], ["Hf", 0.6889, 0.2601, 0.7422], ["H", 0.277, 0.5706, 0.2188], ["H", 0.3391, 0.236, 0.2232], ["H", 0.2384, 0.168, 0.3], ["H", 0.6567, 0.2705, 0.2401], ["H", 0.5623, 0.4723, 0.8672], ["H", 0.9931, 0.7745, 0.8555], ["H", 0.8577, 0.8267, 0.8508], ["H", 0.0777, 0.4135, 0.9042]]}, "definitions": "The barrier for holes is the channel's valence edge less the insulator's, and that for electrons is the insulator's conduction edge less the channel's. By our own rule, the glass's valence edge passes over one filled level for every 20 anions, which in oxides usually puts it 0.2 to 0.7 eV under the highest, and with nitrogen can put it further. Its conduction edge passes over up to as many empty levels that are spread over fewer than ten atoms.", "run_times": ["r²SCAN and HSE06 on the channel in our DFT code, 2 runs (3 to 12 atoms): 8 to 30 s each on 16 vCPUs (AMD EPYC, Intel Xeon).", "melt, quench and vibrations of the glass with PET-MAD, 6 runs (122 atoms): 2,668 to 2,915 s each on 4 vCPUs (AMD EPYC).", "r²SCAN relaxation of the glass in our DFT code, 6 runs (122 atoms): 206 to 900 s each on 16 vCPUs (AMD EPYC).", "levels of the glass in our DFT code, once with HSE06 and twice with dielectric-dependent PBE0, 6 runs (122 atoms): 377 to 585 s each on 16 vCPUs (AMD EPYC, Intel Xeon).", "melt and quench of the film with PET-MAD, 16 runs (148 atoms): 1,436 to 3,678 s each on 4 vCPUs (AMD EPYC, Intel Xeon).", "relaxation of the sheet on the film with PET-MAD and D3, 16 runs (184 atoms): 449 to 815 s each on 4 vCPUs (AMD EPYC).", "r²SCAN+rVV10 relaxation of the stack in our DFT code, 16 runs (184 atoms): 86 to 371 s each on 16 vCPUs (AMD EPYC, Intel Xeon)."]}